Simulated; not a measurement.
{"formula": "AgGaTe2", "space_group": "I-42d", "property": "the optical frequencies, with the atoms that move in each", "method": {"name": "lattice dynamics at Γ, starting from the crystal as relaxed in HSEsol", "program": "our DFT code", "run_in": "HSEsol", "as_run": ["Our DFT code calculated the vibrations at Γ by perturbation theory in HSEsol, for the relaxed crystal. The force constants come from a coarser k-mesh than usual, and are corrected by the change that r²SCAN shows between the two."], "in_general": "The harmonic frequencies at the zone centre of the primitive cell are calculated in the ground state's own method and magnetic order, for a metal or an insulator. They leave out the longitudinal shift, anharmonicity and the rest of the zone, so they can't show that a crystal is stable. Against 15 or more crystals' measurements, r²SCAN's and HSE06's highest frequency was typically 2 or 3% off, more if soft. Our DFT code gives the force constants, or VASP the forces on displaced atoms, from which our own scripts take them. The scripts impose the crystal's symmetry and the acoustic sum rule, and find the modes."}, "notes": ["Our DFT code calculated the vibrations at Γ by perturbation theory in HSEsol, for the relaxed crystal. The force constants come from a coarser k-mesh than usual, and are corrected by the change that r²SCAN shows between the two."], "values": {"lowest_optical_vibration_at_Γ_in_cm⁻¹": 34, "highest_vibration_at_Γ_without_the_longitudinal_shift_in_cm⁻¹": 210}, "structure": {"cell": {"a": 6.29, "c": 12.016}, "sites": [["Ag", "4a", 0, 0, 0], ["Ga", "4b", 0, 0, 0.5], ["Te", "8d", 0.2687, 0.25, 0.125]], "relaxed_in": "HSEsol", "starting_structure": "a measured one from the Crystallography Open Database"}, "notes_on_the_results": {"notes": ["Optical vibrations at Γ in cm⁻¹, each with the element that has the largest share of its kinetic energy: 34 (×2, 53% Ag), 57 (40% Ag), 61 (64% Ag), 70 (×2, 50% Te), 118 (×2, 61% Ag), 126 (100% Te), 132 (100% Te), 133 (50% Te), 137 (62% Te), 141 (×2, 58% Te), 147 (100% Te), 203 (×2, 60% Ga), 204 (57% Ga), 209 (76% Ga), 210 (×2, 75% Ga). In a polar crystal these are the transverse frequencies.", "Each element's frequency in cm⁻¹, if one of its atoms moved in every primitive cell, all in step, with the other atoms held, as a root mean square over sites and directions: Ag 94, Ga 175 and Te 128. The root mean square of all the frequencies at Γ, with the three acoustic ones as zero, is 135 cm⁻¹."]}, "run_times": {"this_calculation": ["Our DFT code, HSEsol DFPT Γ-point phonons with their ground state (8 atoms, 3×3×3 k-mesh): 5.6 min on 16 vCPUs (AMD EPYC).", "Our DFT code, r²SCAN DFPT Γ-point phonons with their ground state (8 atoms, 3×3×3 k-mesh): 2.1 min on 4 vCPUs (AMD EPYC).", "Our DFT code, r²SCAN DFPT Γ-point phonons with their ground state (8 atoms, 5×5×5 k-mesh): 3.3 min on 16 vCPUs (Intel Xeon).", "Together these used 2.5 vCPU-hours."]}}